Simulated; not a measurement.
{"formula": "Ce3TiSb5", "space_group": "P6_3/mcm", "property": "Bader charges", "method": {"name": "r²SCAN+rVV10, with Bader's analysis of the density", "program": "our DFT code", "known_error": "In our tests on over 100 crystals, our DFT code's and VASP's mean charges of an element differed by 0.01 e in the median, and by about 0.3 e at most, in perchlorates, where our DFT code's match a calculation with all the electrons."}, "notes": ["Sites are numbered by element in the order of the structure's list, and are given only where an element's atoms differ by 0.05 e or more.", "A Bader charge is not an oxidation state: in a salt it's usually smaller, and in an alloy it also counts how the atoms share the space.", "Our own script averages the atoms' charges, and gives any maximum of the density on a bond between two like atoms of a non-metal or metalloid to those atoms.", "Electrons between the atoms, as in an electride, count as an atom's unless the density has a maximum there.", "The values leave out spin–orbit coupling.", "The remaining notes are on the crystal's structure and ground state.", "r²SCAN leaves the 4f electron of trivalent Ce at the Fermi level, which can make an insulator a metal. A partly filled 4f shell has several states in r²SCAN, and a calculation can end in one that is up to 0.1 eV per atom above the lowest.", "r²SCAN+rVV10 can give a metal moments that are too large, or that the real one lacks, and can choose the wrong order."], "caution": "The crystal's structure or ground state is in some doubt; see the notes after the results.", "structure": {"cell": {"a": 9.429, "c": 6.217}, "sites": [["Ce", "6g", 0.3833, 0, 0.25], ["Ti", "2b", 0, 0, 0], ["Sb", "4d", "1/3", "2/3", 0], ["Sb", "6g", 0.7479, 0, 0.25]], "relaxed_in": "r²SCAN+rVV10", "starting_structure": "a measured one from the Crystallography Open Database"}, "values": {"mean_charges_e": {"Ce": 1.43, "Ti": 1.24, "Sb": -1.11}, "charges_of_unlike_sites_e": {"Sb1": -0.95, "Sb2": -1.21}, "mean_basin_volumes_Å3": {"Ce": 21.8, "Ti": 12.1, "Sb": 32.4}}, "ground_state": {"method": "r²SCAN+rVV10", "program": "our DFT code", "energy_above_hull_meV_per_atom": 0, "magnetic_order": "ferromagnetic", "kind_of_order_is_decided_in_this_method": false}, "notes_on_the_results": {"notes": ["The remaining notes are on the crystal's structure and ground state.", "The magnetic order is undecided, since the lowest states are too close to rank with confidence."]}, "run_times": {"this_property": ["Our DFT code, r²SCAN+rVV10 single point with Bader charges (18 atoms, 288 k-points, spin-polarised): 3.5 min on 16 vCPUs (Intel Xeon)."]}}